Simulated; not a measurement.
{"formula": "RhIr", "space_group": "R-3m", "property": "electric field gradients and quadrupole couplings", "method": {"name": "r²SCAN", "program": "dft", "known_error": "These runs use's own PAW data, which differ from the ground state's."}, "notes": ["The gradients are for atoms at rest. Vzz is the tensor's principal value of largest size. A coupling is the size of eQVzz/h, for the isotope's tabulated quadrupole moment Q (Stone, IAEA, INDC(NDS)-0833, 2021).", "Spin–orbit coupling is left out, which can move the gradients at and beside Ir. In our tests it moved some heavy elements' by next to nothing, and Bi's in Bi₂Se₃ by over half."], "caution": "Some of these results are doubtful; see the notes after them.", "values": {"sites": {"Rh": {"Vzz_1e21_V_per_m2": -0.1, "asymmetry": 0.0}, "Ir": {"Vzz_1e21_V_per_m2": 3.22, "asymmetry": 0.0, "Vzz_axis": "along c", "isotope": "191Ir", "quadrupole_coupling_size_MHz": 63.4, "highest_NQR_line_MHz": 31.7}}}, "structure": {"cell": {"a": 2.702, "c": 13.234}, "sites": [["Rh", "3a", 0, 0, 0], ["Ir", "3b", 0, 0, 0.5]], "relaxed_in": "r²SCAN", "starting_structure": "a calculated one from the Materials Project"}, "ground_state": {"method": "r²SCAN", "program": "dft", "energy_above_hull_meV_per_atom": 2, "magnetic_order": "none"}, "notes_on_the_results": {"notes": ["At Ir, a coarser mesh of k-points changes the gradient by 6%.", "By Löwdin's projections in the DFT code, Ir's d orbitals hold 7.84 electrons, and dxy + dx²−y² − (dxz + dyz)/2 − dz² is −0.05, with z along the axis of Vzz. These counts move charge from anions to cations, so they compare only between sites with like neighbours, and to about 0.03 electron. A positive imbalance makes Vzz more positive, but uneven p orbitals, which aren't counted, often outweigh it.", "The gradient at Ir is less sure than the known error says.", "At Rh, a coarser mesh of k-points may change the gradient by up to a quarter, or by 0.04 × 10²¹ V/m² where it is small."]}, "run_times": {"this_property": ["r²SCAN single point with electric field gradients (2 atoms, 37,044 k-points): 87 s on 4 vCPUs (Intel Xeon).", "r²SCAN single point with electric field gradients on a coarser k-mesh as a check (2 atoms, 13,500 k-points): 22 s on 4 vCPUs (Intel Xeon).", "r²SCAN single point (2 atoms, 6,912 k-points): 9 s on 4 vCPUs (AMD EPYC).", "Together these used 7.9 vCPU-minutes."]}}